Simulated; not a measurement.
{"formula": "Mg(ClO3)2·2H2O", "space_group": "P2_1/c", "property": "lattice thermal conductivity", "of": {"temperature_K": 600}, "method": {"name": "the phonons' Boltzmann equation with three-phonon, four-phonon and isotope scattering, and wave-like tunnelling between branches, on forces from r²SCAN+rVV10", "program": "The DFT code, phono3py 4.13 and FourPhonon 1.3, with our own scripts for the force constants", "known_error": "In our tests near 300 K, some in PBEsol, crystals that were too anharmonic for this method or had imaginary modes came out at 0.3 to 4 times the measured value."}, "notes": ["The crystal is taken as perfectly ordered, and any mixing of its elements on one kind of site, as in a solid solution, would usually lower the conductivity, and greatly if their masses differ widely.", "An element's sites are numbered in the order in which the structure lists them.", "Wavevectors q are in the reciprocal axes of the conventional cell.", "The remaining notes are on the crystal's structure and ground state.", "The gap in r²SCAN+rVV10 is typically 20 to 30% too narrow, by our tests."], "caution": "Some of these results are doubtful; see the notes after them.", "structure": {"cell": {"a": 6.223, "b": 5.328, "c": 9.78, "beta": 97.26}, "sites": [["Mg", "2a", 0, 0, 0], ["H", "4e", 0.2686, 0.1455, 0.4174], ["H", "4e", 0.3868, 0.2381, 0.0507], ["Cl", "4e", 0.2444, 0.6683, 0.2579], ["O", "4e", 0.0351, 0.6971, 0.3188], ["O", "4e", 0.1978, 0.7602, 0.6099], ["O", "4e", 0.269, 0.2078, 0.9767], ["O", "4e", 0.3939, 0.6384, 0.827]], "relaxed_in": "r²SCAN+rVV10", "starting_structure": "a calculated one from the Materials Project"}, "values": {"conductivity_W_per_m_K": null}, "ground_state": {"method": "r²SCAN+rVV10", "program": "dft", "energy_above_hull_meV_per_atom": 56, "magnetic_order": "none"}, "notes_on_the_results": {"notes": ["The conductivity isn't settled, since the calculation gives its phonons a mean width of 50.2% of their frequencies, counting none as over 100%, which is too wide for the method, whose limit is 8%. That width may be the method's error, since the crystal has stiff bonds, with phonons up to 3642 cm⁻¹, and where such bonds swing, as in a molecular ion, this method can overstate four-phonon scattering. Without four-phonon scattering, whose calculated rates are unsure once they are so high, the mean width would be 7.5%. The fitted force constants give no imaginary phonon.", "Much of the heat would pass by tunnelling between modes, which this method overestimates in a crystal of weakly bound layers, chains or molecules. The solution itself came to 1.93 W/(m K), as a mean over directions. That and the figures below may be far off, and count as no values. In our tests, crystals that were too anharmonic mostly came out at 0.4 to 0.9 times their measured conductivities, but CuI at 4 times. The force constants were fitted to the forces in 70 randomly displaced supercells, with Born charges found by perturbation theory with r²SCAN.", "By direction, the solution came to 1.55 W/(m K) along a, 1.67 along b and 2.39 along c, and its principal values are 1.16, 1.67 and 2.97. The lowest lies 27° from a. The lowest isn't settled, since much of it is tunnelling between modes, which this method overestimates across weakly bound layers or chains.", "The heat capacity is 3.04 MJ/(m³ K). In displacements as large as classical thermal motion's, the cubic forces are 24% of the harmonic ones. The strongest bonds set that figure, which says little of a loosely held atom. Over all the modes, most of which carry little heat, the phonons' widths are on average 50.2% of their frequencies, and would be 7.5% without four-phonon scattering. Four-phonon collisions make 63% of the scattering of those that carry the heat.", "Half of the heat is carried by phonons below 45 cm⁻¹, and nine tenths below 216, in a spectrum that reaches 3642 and whose widest gap runs from 1682 to 3513. Half is carried by free paths of over 1.9 nm, in modes that hold 0.58% of the heat capacity. Half is carried by phonons that are faster than 2.2 km/s, and half by those that live longer than 0.80 ps. These medians follow whichever modes still carry the heat, so more scattering can raise them.", "By frequency, in steps of 50 cm⁻¹ from zero, the shares of the heat are 59, 21, 4, 5, 3, 1, 2 and 0%, with 5% above 400. By branch, counted from the lowest at each wavevector, the first 6 carry 28, 25, 17, 4, 2 and 2%, and the other 84 together 22%.", "These are the 8 modes with the largest shares of the heat on this mesh of 147 wavevectors, each with its number of equivalent wavevectors, its frequency, speed and lifetime, and their joint share: branch 3 at q = (1/7, 0, 0), ×2, 32 cm⁻¹, 4.3 km/s, 2.2 ps, 5.5%; branch 3 at q = (0, 1/7, 0), ×2, 35 cm⁻¹, 3.7 km/s, 2.0 ps, 4.7%; branch 2 at q = (0, 1/7, 0), ×2, 27 cm⁻¹, 3.0 km/s, 2.6 ps, 4.0%; branch 1 at q = (1/7, 1/7, 0), ×4, 24 cm⁻¹, 2.1 km/s, 3.0 ps, 4.0%; branch 1 at q = (0, 1/7, 1/3), ×4, 34 cm⁻¹, 2.5 km/s, 1.6 ps, 3.4%; branch 2 at q = (1/7, 0, 0), ×2, 22 cm⁻¹, 2.8 km/s, 3.0 ps, 3.2%; branch 3 at q = (1/7, 1/7, 0), ×4, 45 cm⁻¹, 3.5 km/s, 0.89 ps, 3.1%; branch 1 at q = (0, 0, 1/3), ×2, 32 cm⁻¹, 2.7 km/s, 1.6 ps, 2.7%. The modes nearest Γ also stand for the longer waves that the mesh misses, so their shares, and those of the lowest frequencies, depend on the mesh. The four-phonon rates are sampled at random, so the lifetime and share of a mode that is scattered mostly that way can be far off.", "It would be 23% higher without four-phonon scattering, the same with one isotope of each element, and the same by relaxation times. Tunnelling between modes gives 91% of it, or 1.8 W/(m K), which is left out of the shares of the heat above. In grains of 100 nm, whose walls scatter every phonon, it is 1.93 W/(m K), or 100% as much. That includes 1.8 W/(m K) of tunnelling, which was calculated again with the walls' scattering added to the modes' widths. Of the heat in those grains, tunnelling aside, half is carried below 45 cm⁻¹ and nine tenths below 220, and the lowest three branches carry 69%. Tunnelling isn't calculated again for the mean values without four-phonon scattering and with one isotope of each element, but is held at 1.8 W/(m K).", "By the fitted force constants, the lowest optical mode at Γ is 70 cm⁻¹, with 61% of its kinetic energy on O (22% on O2 and 18% on O1) and 38% on Cl; and the lowest mode of the waves that double the cell, at q = (1/2, 0, 0), is 39 cm⁻¹, moving the atoms mostly along b, with 61% of its kinetic energy on O (26% on O2 and 16% on O3), 23% on Cl and 14% on Mg. Under 40 cm⁻¹ the fit can be off by tens of cm⁻¹, and can hide a weak instability. A mode can be low because its atoms are heavy, so these shares needn't show which atom is held most loosely.", "At 600 K its phonons are strongly damped. Heat then also shifts their frequencies, which is left out, and can change the value by a third or more. The widths and the four-phonon share may be too high, and the conductivity too low, since the crystal has stiff bonds, with phonons up to 3642 cm⁻¹, and where such bonds swing, as in a molecular ion, this method can overstate four-phonon scattering. Hydrogen's zero-point motion is large, and its effect on the force constants is left out. In our test, r²SCAN gave LiH 1.5 times its measured conductivity, and NaH 3 times a pressed pellet's.", "A separate calculation of its harmonic spectrum, by frozen waves, found no imaginary mode at its own wavevectors."]}, "run_times": {"this_property": ["Drawing of randomly displaced supercells: 4 s on 4 vCPUs (AMD EPYC).", "r²SCAN+rVV10 single point, 74 runs: from 6 s (90 atoms, 4 k-points) to 24 s (150 atoms, 6 k-points) on 16 vCPUs, summing to 14 min.", "r²SCAN DFPT permittivity and Born charges with their ground state (30 atoms, 36 k-points, further k-points of its own for the field's response): 13 s on 16 vCPUs (AMD EPYC).", "phono3py and FourPhonon, phonon Boltzmann transport with three-phonon scattering and randomly sampled four-phonon processes, after a fit of force constants to given forces (30 atoms, 147 three-phonon q-points): 12 min on 16 vCPUs (AMD EPYC).", "Together these used 7.0 vCPU-hours."]}}